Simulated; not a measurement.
{"defect": "one of the stack's own Ge–Ge bonds", "passivant": "2 H", "place": "1.1 Å into the Ge from interface 2, Ge(001) under nitrided GeO₂", "stack": "nitrided GeO₂ on Ge(001)", "series": ["the passivants of one bond (at Ge5–Ge6, one of the stack's own Ge–Ge bonds) in a stack of nitrided GeO₂ on Ge(001), by the passivant"], "model": "The clean cell has 193 atoms and is 11.4 × 11.4 Å in the plane. It repeats 17 Å of Ge and 11 Å of amorphous GeO₂, with no vacuum. In the plane the Ge has r²SCAN's lattice constant (a = 5.677 Å). The film is one small, fully bonded network of about 3.6 g/cm³, which stands in for the glass. It has five N atoms near interface 1 and three near interface 2, but its band edges and permittivity are taken as the pure oxide's. The channel's atoms with one, two and three bonds to O or N number 1, 7 and 0 at interface 1, and 4, 3 and 1 at interface 2. The cell is one of 48 networks that were annealed by switching bonds under a model of springs, with four H atoms on chosen sorts of site. The learned potential PET-MAD relaxed the lowest, and r²SCAN chose among eight for a low energy, a clean gap, a small field in the channel and a usual density. The cell was aged until 47 anneals and pushes with PET-MAD proposed nothing that r²SCAN put 0.01 eV lower. r²SCAN then relaxed its atoms and its period. A real interface has many local structures, and this is only one.", "method": "Plane-wave PAW DFT in our DFT code, with waves that fade out about a cutoff of 510 eV and end at 561, the one k-point (¼, ¼, ¼) and 0.01 eV of Gaussian smearing. The meta-GGA r²SCAN and the screened hybrid HSE06 each relaxed all the atoms, at a fixed lattice. The learned potential PET-MAD, which knows no charge, relaxed 44 starts of the bare defect and 54 with the passivant, and proposed their forms. Rough neutral single points, and then the relaxed states' orbitals, suggested which charges could be stable with the Fermi level between about -1.6 and 1.8 eV on HSE06's scale below. No charge past ±4 was tried, nor past ±2 in a cell that differs from the clean one only by an O atom or an added H. r²SCAN relaxed the likeliest forms, and any that were built by rule, with the charge +2, +1 or 0 when bare and +4, +3, +2, +1 or 0 with the passivant. In each charge that the bare defect or the passivated one held, it also relaxed any new form among the lowest two that another learned potential found from those forms and 32 or more distortions. For the bare and the passivated defect that search had two rounds, whose starts and forms are counted together, repeats included. The second had more and other distortions, and handed up to twice as many forms to r²SCAN. HSE06 relaxed the lowest of them, and further starts. Each charge's lowest state was then solved again with a free spin and a search for lower electronic states. A charge counts only if it stays at the defect, and its periodic images are removed by this study's own solution of Komsa and Pasquarello's model for layered dielectrics. The single points are only of the charges that HSE06 holds. So small a cell can't show a shallow level. A layer's band edges are calculated apart, in the same functional on a k-mesh, and lined up by the potential at its inner atoms. They are the bulk material's, and lack a thin layer's confinement, though a monolayer's are those of the lone sheet. A crystal's have r²SCAN's shift from spin–orbit coupling, which nothing else has, and a glass's lie in the tails of its bands. No energy has vibrations or temperature.", "known_errors": "Against 10 measured activation energies of H₂'s reaction with dangling bonds and of the H's loss, with zero-point terms, HSE06 was 0.35 eV off on average (16% of their size). That missed our marks, but beat predicting no change between like cases. The others' mean misses were: HISS 0.36 eV (17%), r²SCAN 0.39 eV (18%). At the Si and Ge of a channel, its barriers counted from H₂ in the gas were on average 0.33 eV too low (21%), and its energies to free an H atom 0.48 eV too high (18%). Some of the measured barriers count from H₂ dissolved in the oxide, which could move that first error by 0.1 eV (6%) either way. Those are all in Si, SiGe, SiC or SiO₂, and no other material's, passivant's or step's energy was checked. r²SCAN's anharmonic X–H stretches were on average 2.6% from 12 measured ones, some of them on free surfaces. That failed our check, as it did no better between like cases than predicting no change. Against 10 measured levels of dangling bonds at Si and SiC under SiO₂, HSE06 was 0.58 eV off on average (28% of the gap). That failed our check, as it did no better between like cases than predicting no change. On Si its +1/0 levels were on average 0.31 eV too low (28%), and its 0/−1 levels 0.13 eV too high (12%). On SiC those of a C adatom over a second-layer C, which may not be the measured centre, were 2.01 eV too high (62%). Against 46 measured levels of main-group defects in bulk crystals, placed in the middle of such stacks' channels, HSE06 gave a value for 43, and was 0.13 eV off on average (7% of the gap). That missed our marks, but beat predicting no change between like cases. Against 24 measured levels of transition metals placed likewise, HSE06 was 0.18 eV off on average (13% of the gap). That passed our check. Against 9 measured levels in insulators, which are less surely assigned, HSE06 gave a value for 7, and was 0.54 eV off on average (8% of the insulator's calculated gap), mostly too low. That missed our marks, but beat predicting no change between like cases. Against 36 measured valence offsets at insulators, HSE06 was 0.73 eV off on average (36% of their size), mostly too low. That missed our marks, but beat predicting no change between like cases. HSE06's isotropic hyperfine couplings were a median of 22% from 9 measured ones. That missed our marks, but beat predicting no change between like cases. A 4×4 k-mesh moved r²SCAN's formation energies of seven defects by up to 0.03 eV (about 1%) in a stack on Si that is 12 Å wide, and a Si vacancy's by 0.18 eV (about 5%) in one of 11 Å. The search for forms had one round unless the method says two, and it can miss a lower one, above all in a glass. After one round, a harder search put some charge over 0.1 eV lower in r²SCAN in 18 of 70 random defects, by 0.55 eV on average (19% of those formation energies) and up to 1.3. After two, a third round did so in 8 of 50 others, by 0.47 eV on average (23% of those formation energies) and up to 1.0. A state with fewer than two unpaired electrons had our DFT code's light search for lower electronic states, and its standard one lowered none of 180 such states. In 139 defects, VASP's r²SCAN levels on the same structures differed by 0.02 eV on average (0.8% of the first layer's HSE06 gap). In 73 cases drawn at random, a wider search from another seed found a passivated form over 0.1 eV lower in r²SCAN for 21, by up to 3.44 eV (74% of its binding energy). In 69 cases, VASP's r²SCAN binding energy on the same structures differed by 0.03 eV on average (0.5%).", "notes": ["In HSE06's charge +4 the passivant has left the defect's own atoms, and bonds to N106 and O184.", "In HSE06's charge +3 the passivant has left the defect's own atoms, and bonds to N106 and O184.", "In HSE06's charge +2 the passivant has left the defect's own atoms, and bonds to N106 and O184.", "The lone interstitial: In HSE06's charge +1 it brings the new bonds Ge37–H194 and Ge45–H194. In HSE06's charge −1 it brings the new bond Ge62–H194.", "At a level outside the gap of Ge, one of the two charges would in time give its carrier to those bands. It stays at the defect here, since this thin cell's gap is wider or its own atoms hold it.", "Bare: In HSE06's charge +1 the defect's rebonding has left Ge3 short of a bond, about 4 Å away and 0.8 Å into the Ge from interface 2, Ge(001) under nitrided GeO₂. In charge +1 an unpaired electron is centred there. A carrier on such an atom counts as staying at the defect, but the place given and the model of the images don't follow it there. ", "With the passivant: In charge +4 it lies 0.1 Å into the Ge from interface 2, Ge(001) under nitrided GeO₂.", "With the passivant: In charge +3 it lies 0.1 Å into the Ge from interface 2, Ge(001) under nitrided GeO₂.", "With the passivant: In charge +2 it lies 0.1 Å into the Ge from interface 2, Ge(001) under nitrided GeO₂."], "conventions": "Edges, levels and orbitals count from each functional's own valence edge of Ge, where that layer comes nearest to the bare defect, though a lone interstitial inside that layer counts from the edge at its own place. A built-in field makes that edge vary with depth, which moves any energy that changes the charge. A binding energy is what it takes to remove the passivant, and a reaction energy is negative where passivation gives energy off. An energy at an edge or at mid-gap has the Fermi level there in Ge, and each defect in its lowest held charge. Atoms keep their numbers in the clean stack, added ones follow those, and z runs across the layers. Each near atom is at its periodic image nearest the defect, so a bond may cross the cell's edge. An IAO charge is an atom's charge in our DFT code's intrinsic atomic orbitals.", "band_edges_eV": {"HSE06": {"Ge": {"valence": 0.0, "conduction": 0.67}, "amorphous GeO₂": {"valence": -3.35, "conduction": 1.84}}, "HISS": {"Ge": {"valence": 0.0, "conduction": 0.93}, "amorphous GeO₂": {"valence": -3.85, "conduction": 2.43}}, "TASK": {"Ge": {"valence": 0.0, "conduction": 0.73}, "amorphous GeO₂": {"valence": -2.94, "conduction": 2.29}}, "r²SCAN": {"Ge": {"valence": 0.0, "conduction": 0.26}, "amorphous GeO₂": {"valence": -2.65, "conduction": 1.29}}, "G₀W₀ from HSE06, in the bulk crystal, on HSE06's scale, with no like correction to the defect's levels": {"known_error": "G₀W₀'s edges aren't shown to be better than the hybrids'.", "Ge": {"valence": -0.51, "conduction": 0.27}}}, "binding_energy_eV": {"against 2 free H atoms": {"with both in charge +2": {"HSE06": 5.47, "HISS": 5.63, "r²SCAN": 5.47}, "with both in charge +1": {"HSE06": 4.94, "HISS": 5.08, "r²SCAN": 5.07}, "with both in charge 0": {"HSE06": 3.95, "HISS": 3.93, "r²SCAN": 4.14}, "at the valence edge": {"HSE06": 4.31, "HISS": 4.58, "r²SCAN": 4.14}, "at mid-gap": {"HSE06": 3.95, "HISS": 3.93, "r²SCAN": 4.14}, "at the conduction edge": {"HSE06": 3.95, "HISS": 3.93, "r²SCAN": 4.14}}, "against 2 separate atoms of interstitial H, as found at one place 7.2 Å into the Ge": {"at the valence edge, where HSE06 gives that the charge +1": {"HSE06": 2.23, "r²SCAN": 2.15}, "at mid-gap, where HSE06 gives that the charge +1": {"HSE06": 2.53, "r²SCAN": 2.41}, "at the conduction edge, where HSE06 gives that the charge −1": {"HSE06": 1.92, "r²SCAN": 2.33}}}, "reaction_energy_at_mid-gap_eV": {"exchanging atoms with H₂ molecules": {"HSE06": 0.58, "HISS": 0.6, "r²SCAN": 0.53}}, "effect on the gap of Ge": {"bare, it is neutral across the gap; with the passivant, it has a deep level in the gap": ["HSE06", "HISS"], "bare, it is neutral across the gap; with the passivant, it is neutral across the gap": ["TASK", "r²SCAN"]}, "lowest_held_charges_as_the_Fermi_level_rises_through_that_gap": {"bare": {"HSE06": ["0"], "HISS": ["0"], "TASK": ["0"], "r²SCAN": ["0"]}, "passivated": {"HSE06": ["+2", "0"], "HISS": ["+2", "0"], "TASK": ["0"], "r²SCAN": ["0"]}}, "charge_transition_levels_eV": {"bare": {"+2/+1, which are never the lowest together in HSE06": {"HSE06": 0.11, "HISS": 0.2, "TASK": -0.14, "r²SCAN": -0.11}, "+2/0": {"HSE06": -0.58, "HISS": -0.53, "TASK": -0.94, "r²SCAN": -0.72}, "+1/0, which are never the lowest together in HSE06": {"HSE06": -1.27, "HISS": -1.26, "r²SCAN": -1.34}}, "passivated": {"+4/+3, which are never the lowest together in HSE06": {"HISS": -0.2, "TASK": -0.5, "r²SCAN": -0.38}, "+4/+2": {"r²SCAN": -1.38}, "+3/+2, which are never the lowest together in HSE06": {"TASK": -3.0, "r²SCAN": -2.38}, "+2/+1, which are never the lowest together in HSE06": {"HSE06": 0.63, "HISS": 0.76, "TASK": 0.16, "r²SCAN": 0.3}, "+2/0": {"HSE06": 0.18, "HISS": 0.32, "TASK": -0.14, "r²SCAN": -0.06}, "+1/0, which are never the lowest together in HSE06": {"HSE06": -0.27, "HISS": -0.11, "TASK": -0.43, "r²SCAN": -0.42}}}, "agreement_of_the_functionals": {"spread_of_the_binding_energy_at_mid-gap": "0.21 eV, or 5% of HSE06's binding energy", "all_give_the_reaction_with_the_elements_one_sign": true}, "bare_at_mid-gap_in_HSE06": [{"charge": "0", "net_spin_moment_mu_B": 0, "atoms": [{"atom": "Ge5", "bonds_angstrom": {"N106": 1.846, "Ge13": 2.414, "Ge14": 2.431, "Ge6": 2.476}, "bond_angles_degrees": [96.0, 101.2, 109.3, 111.1, 115.1, 121.6], "iao_charge": 0.37, "iao_charge_in_the_clean_stack": 0.37}, {"atom": "Ge6", "bonds_angstrom": {"O174": 1.812, "Ge9": 2.429, "Ge16": 2.474, "Ge5": 2.476}, "bond_angles_degrees": [95.6, 102.6, 109.6, 110.5, 110.6, 126.0], "iao_charge": 0.47, "iao_charge_in_the_clean_stack": 0.47}], "distances_across_the_defect_angstrom": {"Ge5–Ge6": 2.48}, "largest_move_of_a_host_atom_angstrom": {"within 5 Å": 0.01, "beyond": 0.0}, "included_correction_for_periodic_images_eV": 0.0}], "passivated_in_HSE06": [{"charge": "+4", "net_spin_moment_mu_B": 0, "atoms": [{"atom": "H194", "bonds_angstrom": {"O184": 0.973}, "iao_charge": 0.44}, {"atom": "H195", "bonds_angstrom": {"N106": 1.025}, "iao_charge": 0.33}, {"atom": "Ge5", "bonds_angstrom": {"N106": 1.996, "O166": 1.996, "Ge13": 2.411, "Ge14": 2.449}, "bond_angles_degrees": [80.8, 100.9, 105.2, 114.1, 122.0, 125.5], "iao_charge": 0.66, "iao_charge_in_the_clean_stack": 0.37}, {"atom": "Ge6", "bonds_angstrom": {"O174": 1.812, "O149": 1.963, "Ge9": 2.448, "Ge16": 2.48}, "bond_angles_degrees": [100.4, 102.1, 109.5, 111.9, 114.0, 119.4], "iao_charge": 0.83, "iao_charge_in_the_clean_stack": 0.47}], "distances_across_the_defect_angstrom": {"Ge5–Ge6": 4.59}, "new_bonds_angstrom": {"Ge5–O166": 2.0, "Ge6–O149": 1.96, "N106–H195": 1.03, "O184–H194": 0.97}, "broken_bonds_angstrom": {"Ge5–Ge6": 4.59}, "largest_move_of_a_host_atom_angstrom": {"within 5 Å": 1.16, "beyond": 0.17}}, {"charge": "+3", "net_spin_moment_mu_B": 1, "atoms": [{"atom": "H194", "bonds_angstrom": {"O184": 0.972}, "iao_charge": 0.44}, {"atom": "H195", "bonds_angstrom": {"N106": 1.022}, "iao_charge": 0.33}, {"atom": "Ge5", "bonds_angstrom": {"N106": 2.038, "Ge13": 2.408, "Ge14": 2.418}, "bond_angles_degrees": [97.6, 122.1, 122.7], "iao_charge": 0.34, "iao_charge_in_the_clean_stack": 0.37}, {"atom": "Ge6", "bonds_angstrom": {"O174": 1.806, "O149": 1.996, "Ge9": 2.448, "Ge16": 2.478}, "bond_angles_degrees": [99.0, 102.7, 109.4, 111.7, 113.7, 120.6], "iao_charge": 0.82, "iao_charge_in_the_clean_stack": 0.47}], "distances_across_the_defect_angstrom": {"Ge5–Ge6": 4.63}, "new_bonds_angstrom": {"Ge6–O149": 2.0, "N106–H195": 1.02, "O184–H194": 0.97}, "broken_bonds_angstrom": {"Ge5–Ge6": 4.63}, "largest_move_of_a_host_atom_angstrom": {"within 5 Å": 1.09, "beyond": 0.21}, "hirshfeld_spins": {"Ge5": 0.41, "Ge14": 0.09, "O166": 0.07}, "hyperfine_couplings_MHz": [{"atom": "Ge5", "isotope": "Ge-73", "isotropic": -205.9, "principal_values": [-250.0, -184.7, -183.2]}, {"atom": "O166", "isotope": "O-17", "isotropic": -103.1, "principal_values": [-120.9, -94.3, -94.2]}, {"atom": "Ge14", "isotope": "Ge-73", "isotropic": -25.5, "principal_values": [-32.4, -22.5, -21.7]}, {"atom": "Ge22", "isotope": "Ge-73", "isotropic": -15.6, "principal_values": [-20.3, -13.5, -12.9]}], "localised_orbitals": [{"eV": -0.92, "spin": "up", "filling": 1.0, "share_on_the_near_atoms": 0.54, "largest_shares": {"Ge5": 0.28, "Ge14": 0.07, "O166": 0.07, "Ge13": 0.05}}, {"eV": 0.09, "spin": "down", "filling": 0.0, "share_on_the_near_atoms": 0.49, "largest_shares": {"Ge5": 0.22, "Ge14": 0.07, "Ge13": 0.06, "O166": 0.05}}], "included_correction_for_periodic_images_eV": 0.83}, {"charge": "+2", "net_spin_moment_mu_B": 0, "atoms": [{"atom": "H194", "bonds_angstrom": {"O184": 0.973}, "iao_charge": 0.44}, {"atom": "H195", "bonds_angstrom": {"N106": 1.025}, "iao_charge": 0.33}, {"atom": "Ge5", "bonds_angstrom": {"N106": 2.025, "Ge13": 2.416, "Ge14": 2.428, "Ge6": 2.477}, "bond_angles_degrees": [93.2, 100.3, 102.1, 113.3, 118.1, 127.3], "iao_charge": 0.28, "iao_charge_in_the_clean_stack": 0.37}, {"atom": "Ge6", "bonds_angstrom": {"O174": 1.827, "Ge9": 2.423, "Ge16": 2.468, "Ge5": 2.477}, "bond_angles_degrees": [96.1, 102.4, 109.7, 110.0, 111.1, 125.4], "iao_charge": 0.46, "iao_charge_in_the_clean_stack": 0.47}], "distances_across_the_defect_angstrom": {"Ge5–Ge6": 2.48}, "new_bonds_angstrom": {"N106–H195": 1.02, "O184–H194": 0.97}, "largest_move_of_a_host_atom_angstrom": {"within 5 Å": 0.55, "beyond": 0.1}, "included_correction_for_periodic_images_eV": 0.38}, {"charge": "+1", "net_spin_moment_mu_B": 1, "atoms": [{"atom": "H194", "bonds_angstrom": {"O174": 0.963}, "iao_charge": 0.41}, {"atom": "H195", "bonds_angstrom": {"Ge5": 1.585}, "iao_charge": -0.13}, {"atom": "Ge5", "bonds_angstrom": {"H195": 1.585, "N106": 1.839, "Ge13": 2.422, "Ge14": 2.43}, "bond_angles_degrees": [99.6, 100.3, 101.5, 113.6, 116.4, 120.3], "iao_charge": 0.53, "iao_charge_in_the_clean_stack": 0.37}, {"atom": "Ge6", "bonds_angstrom": {"O149": 2.138, "Ge16": 2.488, "Ge9": 2.489}, "bond_angles_degrees": [99.8, 109.6, 110.5], "iao_charge": 0.4, "iao_charge_in_the_clean_stack": 0.47}, {"atom": "O174", "bonds_angstrom": {"H194": 0.963, "Ge134": 1.765}, "bond_angles_degrees": [111.9], "iao_charge": -0.79, "iao_charge_in_the_clean_stack": -0.81}], "distances_across_the_defect_angstrom": {"Ge5–Ge6": 3.7}, "new_bonds_angstrom": {"Ge5–H195": 1.58, "Ge6–O149": 2.14, "O174–H194": 0.96}, "broken_bonds_angstrom": {"Ge5–Ge6": 3.7, "Ge6–O174": 2.72}, "largest_move_of_a_host_atom_angstrom": {"within 5 Å": 1.16, "beyond": 0.37}, "hirshfeld_spins": {"Ge6": 0.41, "Ge16": 0.12, "Ge9": 0.07}, "hyperfine_couplings_MHz": [{"atom": "Ge6", "isotope": "Ge-73", "isotropic": -284.0, "principal_values": [-327.1, -262.6, -262.2]}, {"atom": "O174", "isotope": "O-17", "isotropic": -62.3, "principal_values": [-74.5, -56.4, -56.0]}, {"atom": "O149", "isotope": "O-17", "isotropic": -26.4, "principal_values": [-36.2, -21.8, -21.3]}, {"atom": "Ge16", "isotope": "Ge-73", "isotropic": -7.1, "principal_values": [-20.9, -0.7, 0.1]}], "localised_orbitals": [{"eV": 0.19, "spin": "down", "filling": 0.0, "share_on_the_near_atoms": 0.65, "largest_shares": {"Ge6": 0.28, "Ge16": 0.11, "Ge9": 0.08}}], "included_correction_for_periodic_images_eV": 0.09}, {"charge": "0", "net_spin_moment_mu_B": 0, "atoms": [{"atom": "H194", "bonds_angstrom": {"O174": 0.965}, "iao_charge": 0.4}, {"atom": "H195", "bonds_angstrom": {"Ge5": 1.6}, "iao_charge": -0.12}, {"atom": "Ge5", "bonds_angstrom": {"H195": 1.6, "N106": 1.843, "Ge13": 2.434, "Ge14": 2.437}, "bond_angles_degrees": [97.6, 99.5, 102.0, 113.2, 117.5, 121.0], "iao_charge": 0.54, "iao_charge_in_the_clean_stack": 0.37}, {"atom": "Ge6", "bonds_angstrom": {"Ge16": 2.502, "Ge9": 2.512}, "bond_angles_degrees": [99.8], "iao_charge": 0.17, "iao_charge_in_the_clean_stack": 0.47}, {"atom": "O174", "bonds_angstrom": {"H194": 0.965, "Ge134": 1.755}, "bond_angles_degrees": [106.6], "iao_charge": -0.8, "iao_charge_in_the_clean_stack": -0.81}], "distances_across_the_defect_angstrom": {"Ge5–Ge6": 3.53}, "new_bonds_angstrom": {"Ge5–H195": 1.6, "O174–H194": 0.96}, "broken_bonds_angstrom": {"Ge5–Ge6": 3.53, "Ge6–O174": 2.81}, "largest_move_of_a_host_atom_angstrom": {"within 5 Å": 1.21, "beyond": 0.47}, "localised_orbitals": [{"eV": -0.61, "spin": "both", "filling": 1.0, "share_on_the_near_atoms": 0.45, "largest_shares": {"Ge6": 0.18, "Ge16": 0.08, "Ge9": 0.05, "Ge24": 0.03}}], "included_correction_for_periodic_images_eV": 0.0, "near_atoms_angstrom": {"H195": [-0.52, 0.21, 0.88], "Ge6": [0.81, 1.58, 0.49], "O174": [0.92, -0.22, -1.66], "Ge5": [-1.64, -0.94, 0.9], "Ge134": [-0.78, -0.22, -2.11], "N106": [-1.86, -1.09, -0.93], "H194": [1.36, -0.84, -2.26], "Ge9": [2.22, 0.16, 2.0], "Ge14": [-0.44, -2.65, 2.16], "Ge16": [-0.56, 2.79, 2.2], "O160": [-0.74, -1.25, -3.53], "Ge22": [0.9, -1.21, 3.59], "O138": [0.72, 3.06, -2.43], "Ge13": [-3.43, 0.11, 2.16], "O149": [2.21, 3.48, 0.09], "Ge119": [-3.37, -1.91, -1.51], "N105": [3.96, -1.5, -1.02], "Ge21": [-2.03, 1.51, 3.64], "O166": [-3.79, -2.71, -0.01], "Ge133": [1.94, 3.95, -1.6], "O185": [2.11, -3.1, -2.87], "O179": [4.21, 0.72, -2.88], "Ge111": [3.74, -2.72, -2.36]}}], "higher_forms_with_the_passivant": {"charge +2": {"r²SCAN": [{"eV_higher": 0.61, "net_spin_moment_mu_B": 0, "new_bonds_angstrom": {"O166–H195": 0.98, "O174–H194": 1.03}}, {"eV_higher": 0.66, "net_spin_moment_mu_B": 0, "new_bonds_angstrom": {"Ge5–O166": 2.25, "Ge5–H195": 1.89, "Ge6–H195": 1.6, "O174–H194": 1.03}, "broken_bonds_angstrom": {"Ge5–Ge6": 3.45}}, {"eV_higher": 0.79, "net_spin_moment_mu_B": 0, "new_bonds_angstrom": {"Ge5–H195": 1.72, "Ge6–H195": 1.66, "Ge133–O157": 2.21, "O149–H194": 0.97}, "broken_bonds_angstrom": {"Ge5–Ge6": 3.29}}, {"eV_higher": 0.86, "net_spin_moment_mu_B": 0, "new_bonds_angstrom": {"O149–H195": 0.97, "O166–H194": 0.98}}, {"eV_higher": 0.9, "net_spin_moment_mu_B": 0, "new_bonds_angstrom": {"Ge5–H195": 1.57, "Ge6–O149": 1.96, "O174–H194": 0.97}, "broken_bonds_angstrom": {"Ge5–Ge6": 3.79}}, {"eV_higher": 1.39, "net_spin_moment_mu_B": 0, "new_bonds_angstrom": {"Ge4–Ge5": 2.72, "Ge6–O149": 1.96, "N106–H195": 1.02, "O184–H194": 0.97}, "broken_bonds_angstrom": {"Ge5–Ge6": 5.0}}]}, "charge +1": {"r²SCAN": [{"eV_higher": 0.92, "net_spin_moment_mu_B": 1, "new_bonds_angstrom": {"Ge5–H195": 1.55, "Ge6–O149": 1.97, "Ge6–H194": 1.52}, "broken_bonds_angstrom": {"Ge5–Ge6": 4.27, "Ge6–Ge16": 3.51}}]}, "charge 0": {"r²SCAN": [{"eV_higher": 0.56, "net_spin_moment_mu_B": 0, "new_bonds_angstrom": {"Ge5–H195": 1.54, "Ge6–H194": 1.52}, "broken_bonds_angstrom": {"Ge5–Ge6": 3.71}}, {"eV_higher": 1.23, "net_spin_moment_mu_B": 0, "new_bonds_angstrom": {"Ge5–H195": 1.71, "Ge6–H195": 1.69, "Ge9–H194": 1.55}, "broken_bonds_angstrom": {"Ge5–Ge6": 3.31, "Ge9–Ge22": 3.08}}, {"eV_higher": 1.56, "net_spin_moment_mu_B": 0, "new_bonds_angstrom": {"Ge5–H194": 1.62, "Ge6–H194": 1.79, "Ge6–H195": 1.63}, "broken_bonds_angstrom": {"Ge5–Ge6": 3.09}}]}}, "run_times": ["r²SCAN relaxation in our DFT code, 62 runs (193 to 195 atoms): 101 to 1,878 s each on 16 vCPUs (AMD EPYC, AMD EPYC 9755, AMD EPYC 9R45, Intel Xeon, Intel Xeon 6975P-C).", "search of the defect's forms with the learned potential PET-MAD, 6 runs (193 to 195 atoms): 206 to 273 s each on 16 vCPUs (AMD EPYC, Intel Xeon).", "r²SCAN single point with a search for lower states in our DFT code, 8 runs (193 to 194 atoms): 179 to 616 s each on 16 vCPUs (AMD EPYC, Intel Xeon, Intel Xeon 6975P-C).", "r²SCAN rough single points on the proposed forms in our DFT code, 14 runs (193 to 195 atoms): 94 to 411 s each on 16 vCPUs (AMD EPYC, AMD EPYC 9755, AMD EPYC 9R45, Intel Xeon, Intel Xeon 6975P-C).", "relaxations with a learned potential, and not DFT, 19 runs (193 to 195 atoms): 4 to 17 s each on one shared H100.", "HSE06 relaxation in our DFT code, 11 runs (193 to 194 atoms): 239 to 1,762 s each on 32 vCPUs (AMD EPYC, AMD EPYC 9755, Intel Xeon).", "HSE06 single point with a search for lower states in our DFT code, 6 runs (193 to 195 atoms): 41 to 50 s each on one H100.", "HSE06 single point with a search for lower states in our DFT code, 6 runs (193 to 194 atoms): 692 to 5,745 s each on 32 vCPUs (AMD EPYC, AMD EPYC 9755, Intel Xeon).", "HISS single point with a search for lower states in our DFT code, 3 runs (193 atoms): 917 to 1,705 s each on 32 vCPUs (AMD EPYC, Intel Xeon).", "HISS single point with a search for lower states in our DFT code, 6 runs (193 to 195 atoms): 56 to 73 s each on one H100.", "TASK single point with a search for lower states in our DFT code, 4 runs (193 atoms): 161 to 429 s each on 16 vCPUs (AMD EPYC, Intel Xeon).", "r²SCAN single point with a search for lower states in our DFT code, 6 runs (195 atoms): 13 to 21 s each on one H100.", "r²SCAN relaxation in our DFT code, 18 runs (193 to 195 atoms): 14 to 36 s each on one H100.", "HSE06 relaxation in our DFT code, 8 runs (195 atoms): 18 to 65 s each on one H100.", "TASK single point with a search for lower states in our DFT code, 5 runs (195 atoms): 13 to 20 s each on one H100."]}